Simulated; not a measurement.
{"formula": "Ca3Pd4In7", "space_group": "C2/m", "property": "optical response and colour of a metal", "method": {"name": "r²SCAN", "program": "dft", "known_error": "In our tests on 21 metals, its reflectance near 633 nm missed the measured one by 4 percentage points in the median, but by 19 to 28 in copper, TiN and AuAl₂, and in an earlier test by 38 in VN."}, "notes": ["The spectrum is that of independent particles, without local fields or spin–orbit coupling. The free electrons' damping isn't calculated, but taken as 0.1 eV. The transitions between bands are smeared by 0.1 eV, and their lifetimes, which would smooth peaks and dips, are left out.", "A reflectance is a flat surface's at normal incidence, and the colour is that of its mirror reflection in daylight. They and ε are means over polarisations. The film is free-standing and has that mean ε, and the sunlight is AM1.5G. The sphere is far smaller than the wavelength, and a value for a range is a mean over photon energy.", "The lowest plasmon is taken as the first energy at which ε₁ rises through zero with an ε₂ under 2, or under 5 if that zero is sharp. The strongest peak of energy loss can lie far higher. Over 8 eV ε₁ often grazes zero, so the plasmon can be many eV wide, and another zero could have counted. Its energy hasn't been tested against measurement."], "structure": {"cell": {"a": 16.575, "b": 4.508, "c": 9.999, "beta": 122.63}, "sites": [["Ca", "2a", 0, 0, 0], ["Ca", "4i", 0.3069, 0, 0.2997], ["Pd", "4i", 0.1177, 0, 0.8345], ["Pd", "4i", 0.3349, 0, 0.719], ["In", "2c", 0, 0, 0.5], ["In", "4i", 0.159, 0, 0.4265], ["In", "4i", 0.316, 0, 0.9709], ["In", "4i", 0.4971, 0, 0.7155]], "relaxed_in": "r²SCAN", "starting_structure": "a calculated one from the Alexandria database"}, "values": {"unscreened_plasma_energy_of_free_electrons_eV": 4.08, "least_unscreened_plasma_energy_over_polarisations_eV": 3.44, "polarisation_of_plasmon_and_onset": "in the direction in which the crystal conducts best", "lowest_plasmon_eV": 11.26, "interband_onset_eV": null, "reflectance_percent": {"450 nm": 61, "550 nm": 69, "633 nm": 71, "650 nm": 71}, "permittivity_at_633_nm": {"ε1": -15, "ε2": 17}, "interband_ε2": {"0.5 eV": 86, "0.75 eV": 72, "1 eV": 47, "1.25 eV": 34, "1.5 eV": 28, "2 eV": 16, "3 eV": 6.6, "5 eV": 4.9}, "plasmonic_quality_−ε1/ε2_at_633_nm": 0.88, "colour_CIELAB": {"L*": 86, "a*": -1, "b*": 7, "C*": 7}, "sunlight_absorbed_by_an_opaque_piece_percent": 30, "daylight_through_a_10_nm_film_percent": 29, "width_of_hyperbolic_range_eV": 0.0, "absorption_of_a_small_sphere_in_water_um2_per_um3": {"400 to 700 nm": 23, "700 to 1350 nm": 3.8}, "mean_interband_ε2_from_800_to_2500_nm": 51}, "ground_state": {"method": "r²SCAN", "program": "dft", "energy_above_hull_meV_per_atom": 44, "magnetic_order": "none"}, "notes_on_the_results": {"notes": ["The free electrons' plasma energy is 4.08 eV (5.0 along b, 3.6 perpendicular to the bc plane and 3.4 along c). The plasmon is given for light polarised in the direction in which the crystal conducts best. With the transitions between bands, the lowest plasmon lies at 11.26 eV, where that polarisation's ε₁ rises through zero and ε₂, with the free electrons' part, is 0.78.", "For light polarised in the direction in which the crystal conducts best, the ε₂ of the transitions between bands is already over 1 at 0.3 eV, the lowest energy that is looked at, so no onset is given. A clear window, in which it stays under 1 just above the plasmon, is looked for only where the plasmon lies under 5 eV.", "At 633 nm, depending on the polarisation, the reflectance runs from 70 to 74%, a contrast of 5 points by the unrounded values.", "The absorption of a small sphere of it in water has no strong, clear peak between 0.5 and 5 eV, but rises to 100 μm² per μm³ by 5 eV. The sphere's plasmon needs ε₁ near −3.5 and a small ε₂."]}, "run_times": {"this_property": ["r²SCAN single point with independent-particle optics (14 atoms, 200 k-points, 100-point k-mesh for the optics, 222 bands, k·p interpolation between the k-points): 78 s on 16 vCPUs (AMD EPYC)."]}}